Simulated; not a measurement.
{"material": "amorphous SiO₂/largely crystalline HfO₂ with an oxide layer of 75% V and 25% Ta", "family": "dipole layers between amorphous silica and largely crystalline hafnia", "design": {"dopant": "Ta", "codopant": "V", "share": 75}, "added_cations_1e14_per_cm2": {"Ta": 1.81, "V": 5.44}, "method": "Learned potentials made this structure. NEP89 quenched the two films, and PET-MAD relaxed them, and then, with every mass set to 25 u, melted the middle of the stack at 5000 K, held it at 3200 K for 4.5 ps, cooled it to 1400 K in 9 ps and then to 100 K, and relaxed it. r²SCAN at 500 eV (PAW, Γ point, dipole correction) then relaxed it for up to 12 steps, towards 0.12 eV/Å. Atoms tagged 0 stayed where the potentials put them, and those tagged 2 moved as one body. The undoped stacks' and crystalline oxides' values were calculated beforehand in the DFT code, with the same PAW files. A threshold shift is the vacuum step of a blank, which is the same stack with a layer of HfO₂, less this stack's.", "check_against_measurements": "This method missed its check: for six elements, differences between mean shifts were 0.32 V off, where 0.25 was allowed and predicting no change gives 0.44. That supports a large change's direction, and not its size. The other quantities are unchecked. No measured shift was compared for V.", "limits": "There is no silicon channel, gate metal or fixed charge, and the layer was put at the interface by hand. The potentials have no explicit long-range electrostatics. PET-MAD's energies favour large dipoles more than r²SCAN's do, so it probably exaggerates differences between layers. The slab's free faces can set its gap. The melt's height is fixed by an assumed volume for each oxide, which the added thickness mostly repeats.", "note": "This is one small glass. Its step scatters from glass to glass by 0.6 to 1.2 V, depending on the layer, so only the mean of many is a prediction. A state's shares are as the DFT code divides it among the atoms, and another division would give other shares.", "zero_of_the_shifts": "The blank only adds HfO₂ to HfO₂, which should shift nothing, yet its vacuum step lies 0.26 ± 0.05 V from that of the stack with no layer, for an unknown cause. So the zero of these shifts is unsure by about that much, and those from the blank were mostly more negative than the measured ones.", "threshold_shift_of_all_cells_V": {"mean": -0.383, "standard_error": 0.068, "cells": 124, "mean_from_the_stack_with_no_layer": -0.123}, "r2SCAN": {"vacuum_step_hafnia_less_silica_eV": -0.175, "slab_gap_eV": 1.919, "highest_filled_state_shares": {"O": 0.94, "Si": 0.0, "Hf": 0.05, "V": 0.0, "Ta": 0.01}, "lowest_empty_state_shares": {"O": 0.25, "Si": 0.0, "Hf": 0.03, "V": 0.69, "Ta": 0.02}, "threshold_shift_V": -1.505, "largest_force_left_eV_per_angstrom": 0.08, "dopants": {"Ta": {"effective_coordination_number": 5.71, "oxygen_bond_angstrom": 1.965, "share_of_its_oxygens_on_Si": 0.08, "share_of_its_oxygens_on_Hf": 0.67}, "V": {"effective_coordination_number": 3.82, "oxygen_bond_angstrom": 1.71, "share_of_its_oxygens_on_Si": 0.29, "share_of_its_oxygens_on_Hf": 0.46}}, "Si_O_Si_bridges": 44, "oxygens_on_one_Si": 8, "O_O_bonds": 0}, "structure_from_the_learned_potentials": {"cell_angstrom": [10.5, 10.5, 30.0], "elements": "O O Si O O Si O Si Si O O O Si O O O O O O O O O O Si O O O O O Si Si O Si Si O O O O Si O O O O Si Si O Si Si Si O O Si Si O Si O O O Si O O O Si O Si O O Si O O O Si O O Hf O O O Hf O Hf O O O O O O Hf O O Hf O O O O O Hf O Hf O Hf O Hf O Hf Hf O Hf Hf Hf O Hf O O Hf O O Hf O Hf O Hf O O O O O O O O Hf Hf O Hf O O O O Hf O Hf O O O V O Ta O V O O O O O Ta O V O O V O O V O O O O O O O O V", "tags": "1011100100000111101111000110011001011110001000101000001011010010000110101212212112111221121111211222112222122221212121221122122111121112222112121111111111111111111111111111", "positions_angstrom": [[6.559, 7.303, 11.114], [4.267, 9.809, 8.762], [2.443, 2.776, 10.405], [10.065, 2.2, 13.701], [3.66, 3.51, 11.178], [1.011, 0.326, 6.715], [6.202, 9.382, 6.842], [7.028, 0.173, 11.889], [4.406, 6.244, 7.183], [1.91, 1.123, 5.613], [3.037, 5.492, 7.574], [6.726, 3.792, 5.154], [10.164, 8.204, 6.602], [0.972, 6.404, 10.13], [7.907, 0.863, 13.061], [4.566, 0.455, 17.545], [8.394, 3.043, 11.715], [7.624, 4.59, 7.572], [2.206, 9.322, 10.369], [5.614, 10.248, 12.518], [2.873, 4.376, 20.55], [2.921, 1.316, 9.906], [8.337, 10.475, 7.832], [10.288, 6.881, 9.143], [7.386, 8.302, 8.881], [1.196, 2.543, 11.429], [7.905, 9.481, 11.229], [5.408, 3.419, 7.436], [9.9, 5.67, 8.137], [1.876, 9.194, 11.946], [4.679, 9.342, 13.475], [10.489, 1.35, 7.42], [3.357, 1.663, 6.14], [0.91, 6.335, 11.76], [8.288, 2.269, 6.5], [3.704, 4.073, 13.746], [2.104, 5.381, 12.221], [0.848, 10.395, 12.344], [7.768, 8.091, 10.408], [9.252, 4.658, 5.65], [2.946, 2.609, 7.421], [0.332, 9.541, 5.989], [3.236, 9.234, 12.78], [2.288, 4.052, 7.749], [7.985, 3.82, 6.182], [8.599, 2.178, 9.136], [7.606, 2.587, 10.354], [4.647, 9.438, 7.221], [2.816, 10.334, 9.267], [0.233, 6.815, 5.967], [1.908, 10.267, 7.939], [6.268, 4.406, 8.425], [8.918, 1.454, 7.738], [4.84, 5.424, 5.818], [3.556, 4.695, 12.28], [10.433, 8.205, 8.216], [1.106, 7.839, 12.3], [6.61, 3.786, 9.869], [7.622, 9.087, 7.495], [9.142, 7.237, 10.29], [4.16, 0.255, 6.368], [5.475, 5.844, 8.392], [8.511, 2.356, 13.206], [4.175, 7.852, 6.974], [10.364, 5.351, 6.605], [8.543, 8.26, 6.442], [1.026, 4.237, 6.748], [5.902, 6.719, 12.463], [2.26, 1.654, 13.794], [4.233, 2.712, 5.224], [6.725, 1.285, 10.741], [5.255, 3.833, 5.839], [3.163, 9.62, 19.313], [6.708, 0.733, 24.786], [6.982, 5.992, 20.651], [6.711, 4.233, 24.796], [1.457, 0.731, 24.786], [0.51, 0.784, 21.14], [2.752, 9.474, 24.417], [4.442, 5.814, 15.506], [8.183, 7.73, 15.954], [9.478, 2.481, 23.027], [5.578, 0.719, 21.215], [4.47, 2.314, 15.679], [7.83, 9.702, 15.966], [9.15, 7.733, 24.838], [6.756, 5.98, 22.834], [4.478, 3.945, 19.433], [5.648, 4.28, 21.092], [6.753, 9.483, 22.829], [1.601, 5.948, 20.789], [0.356, 9.235, 19.188], [3.973, 7.416, 17.553], [3.195, 2.269, 19.156], [6.757, 2.489, 22.832], [0.352, 7.677, 21.214], [0.657, 2.357, 17.04], [1.505, 5.977, 22.834], [2.755, 2.477, 24.42], [6.709, 7.734, 24.787], [7.162, 9.655, 20.74], [8.153, 0.763, 21.105], [8.004, 9.48, 24.413], [4.225, 9.476, 23.027], [0.091, 0.731, 23.312], [8.005, 2.479, 24.416], [5.628, 9.584, 19.385], [8.005, 5.98, 24.419], [2.754, 5.975, 24.422], [0.09, 7.73, 23.313], [3.898, 7.727, 24.844], [4.43, 7.954, 19.533], [3.903, 4.225, 24.846], [4.176, 4.499, 17.489], [5.339, 7.727, 23.316], [6.483, 7.133, 16.771], [4.227, 5.977, 23.033], [7.203, 2.456, 20.717], [1.456, 7.727, 24.789], [0.094, 4.23, 23.317], [2.99, 0.779, 21.069], [1.558, 9.523, 20.666], [9.149, 0.727, 24.838], [9.476, 9.481, 23.021], [5.4, 5.991, 19.111], [3.897, 0.722, 24.84], [1.507, 2.487, 22.833], [8.319, 5.849, 19.102], [8.384, 2.701, 19.133], [0.64, 2.861, 18.915], [9.492, 4.246, 19.529], [5.344, 4.229, 23.32], [5.626, 7.644, 21.177], [1.676, 2.4, 20.682], [8.137, 7.887, 20.553], [4.23, 2.48, 23.033], [1.503, 9.478, 22.83], [9.153, 4.228, 24.84], [5.339, 0.727, 23.314], [5.408, 7.876, 13.502], [9.726, 7.619, 19.26], [1.46, 4.23, 24.795], [9.508, 3.566, 16.753], [9.477, 5.98, 23.03], [7.878, 3.322, 16.171], [6.818, 4.421, 16.677], [3.626, 3.998, 15.64], [4.425, 9.986, 14.941], [0.984, 1.563, 12.862], [9.486, 7.768, 17.281], [2.849, 7.499, 20.617], [7.793, 3.211, 14.368], [8.62, 7.897, 13.816], [7.312, 1.772, 16.761], [4.337, 0.7, 19.682], [10.059, 5.766, 12.483], [8.725, 6.258, 13.554], [7.068, 5.8, 13.138], [8.868, 5.814, 15.143], [5.049, 6.239, 17.077], [0.422, 5.939, 19.184], [2.205, 0.979, 16.486], [8.276, 0.327, 17.183], [1.88, 3.8, 9.294], [4.678, 5.803, 11.997], [9.898, 0.805, 16.883], [8.178, 4.306, 21.102], [1.858, 3.719, 16.033], [5.657, 2.292, 19.318], [0.355, 4.145, 21.173], [8.06, 10.106, 18.655], [3.832, 0.724, 16.118]]}, "structure_after_r2SCAN": {"cell_angstrom": [10.5, 10.5, 30.0], "elements": "O O Si O O Si O Si Si O O O Si O O O O O O O O O O Si O O O O O Si Si O Si Si O O O O Si O O O O Si Si O Si Si Si O O Si Si O Si O O O Si O O O Si O Si O O Si O O O Si O O Hf O O O Hf O Hf O O O O O O Hf O O Hf O O O O O Hf O Hf O Hf O Hf O Hf Hf O Hf Hf Hf O Hf O O Hf O O Hf O Hf O Hf O O O O O O O O Hf Hf O Hf O O O O Hf O Hf O O O V O Ta O V O O O O O Ta O V O O V O O V O O O O O O O O V", "tags": "1011100100000111101111000110011001011110001000101000001011010010000110101212212112111221121111211222112222122221212121221122122111121112222112121111111111111111111111111111", "positions_angstrom": [[6.643, 7.252, 11.091], [4.267, 9.809, 8.762], [2.465, 2.734, 10.42], [10.016, 1.98, 13.618], [3.719, 3.351, 11.228], [1.011, 0.326, 6.715], [6.202, 9.382, 6.842], [6.998, 0.099, 11.811], [4.406, 6.244, 7.183], [1.91, 1.123, 5.613], [3.037, 5.492, 7.574], [6.726, 3.792, 5.154], [10.164, 8.204, 6.602], [1.046, 6.406, 10.034], [7.731, 0.798, 13.07], [5.275, 0.262, 17.48], [8.333, 2.96, 11.743], [7.624, 4.59, 7.572], [2.29, 9.276, 10.403], [5.597, 10.004, 12.302], [3.68, 4.103, 20.539], [2.911, 1.286, 9.88], [8.337, 10.475, 7.832], [10.288, 6.881, 9.143], [7.386, 8.302, 8.881], [1.221, 2.483, 11.442], [7.99, 9.475, 11.188], [5.408, 3.419, 7.436], [9.9, 5.67, 8.137], [1.964, 9.095, 11.981], [4.804, 9.126, 13.406], [10.489, 1.35, 7.42], [3.357, 1.663, 6.14], [1.073, 6.249, 11.656], [8.288, 2.269, 6.5], [3.861, 4.064, 13.782], [2.343, 5.394, 12.093], [0.986, 10.322, 12.396], [7.815, 8.077, 10.395], [9.252, 4.658, 5.65], [2.946, 2.609, 7.421], [0.332, 9.541, 5.989], [3.286, 9.05, 12.878], [2.288, 4.052, 7.749], [7.985, 3.82, 6.182], [8.599, 2.178, 9.136], [7.582, 2.549, 10.35], [4.647, 9.438, 7.221], [2.815, 10.303, 9.275], [0.233, 6.815, 5.967], [1.908, 10.267, 7.939], [6.268, 4.406, 8.425], [8.918, 1.454, 7.738], [4.84, 5.424, 5.818], [3.72, 4.586, 12.28], [10.433, 8.205, 8.216], [1.158, 7.741, 12.256], [6.61, 3.765, 9.859], [7.622, 9.087, 7.495], [9.179, 7.216, 10.298], [4.16, 0.255, 6.368], [5.475, 5.844, 8.392], [8.456, 2.234, 13.216], [4.175, 7.852, 6.974], [10.364, 5.351, 6.605], [8.543, 8.26, 6.442], [1.026, 4.237, 6.748], [6.08, 6.545, 12.419], [2.209, 1.712, 13.907], [4.233, 2.712, 5.224], [6.703, 1.228, 10.679], [5.255, 3.833, 5.839], [3.965, 9.344, 19.292], [7.542, 0.46, 24.771], [7.781, 5.728, 20.651], [7.546, 3.96, 24.781], [2.291, 0.458, 24.771], [1.319, 0.51, 21.103], [3.587, 9.201, 24.402], [5.318, 5.466, 15.48], [8.96, 7.406, 15.971], [10.313, 2.208, 23.012], [6.382, 0.437, 21.19], [5.031, 2.129, 15.524], [8.631, 9.388, 15.931], [9.984, 7.46, 24.823], [7.591, 5.707, 22.819], [5.263, 3.68, 19.415], [6.457, 4.009, 21.061], [7.587, 9.21, 22.814], [2.415, 5.674, 20.777], [1.174, 8.953, 19.141], [4.773, 7.125, 17.504], [3.972, 2.004, 19.152], [7.592, 2.217, 22.817], [1.173, 7.413, 21.184], [1.292, 2.162, 17.018], [2.339, 5.704, 22.819], [3.589, 2.204, 24.405], [7.543, 7.461, 24.772], [7.951, 9.378, 20.711], [8.945, 0.492, 21.03], [8.839, 9.207, 24.398], [5.059, 9.203, 23.012], [0.925, 0.458, 23.298], [8.84, 2.206, 24.402], [6.426, 9.328, 19.315], [8.84, 5.707, 24.404], [3.588, 5.702, 24.407], [0.924, 7.457, 23.298], [4.733, 7.454, 24.829], [5.241, 7.688, 19.487], [4.737, 3.953, 24.831], [4.831, 4.264, 17.49], [6.174, 7.455, 23.301], [7.292, 6.832, 16.822], [5.062, 5.705, 23.018], [7.989, 2.186, 20.69], [2.291, 7.454, 24.774], [0.928, 3.958, 23.302], [3.801, 0.509, 21.065], [2.359, 9.246, 20.635], [9.984, 0.455, 24.822], [10.311, 9.208, 23.006], [6.188, 5.71, 19.087], [4.732, 0.449, 24.825], [2.342, 2.214, 22.818], [9.102, 5.585, 19.112], [9.152, 2.483, 19.093], [1.379, 2.61, 18.884], [10.272, 4.003, 19.578], [6.178, 3.957, 23.305], [6.442, 7.393, 21.132], [2.465, 2.13, 20.661], [8.955, 7.623, 20.553], [5.064, 2.207, 23.018], [2.338, 9.205, 22.815], [9.987, 3.955, 24.825], [6.173, 0.455, 23.299], [5.498, 7.657, 13.446], [10.537, 7.351, 19.247], [2.295, 3.957, 24.78], [10.119, 3.255, 16.534], [10.312, 5.707, 23.015], [8.422, 3.038, 16.222], [7.478, 4.111, 16.973], [4.222, 3.82, 15.645], [4.811, 9.803, 14.869], [1.018, 1.5, 12.881], [10.318, 7.381, 17.23], [3.67, 7.2, 20.553], [7.908, 3.085, 14.466], [9.045, 7.652, 13.765], [8.011, 1.428, 16.755], [5.123, 0.435, 19.671], [10.259, 5.536, 12.304], [8.995, 6.036, 13.447], [7.312, 5.686, 13.045], [9.268, 5.508, 15.002], [5.849, 5.926, 17.088], [1.211, 5.659, 19.186], [2.854, 0.795, 16.518], [9.045, 0.006, 17.157], [1.942, 3.792, 9.314], [4.938, 5.555, 11.911], [10.649, 0.497, 16.871], [8.985, 4.037, 21.13], [2.488, 3.609, 16.199], [6.433, 2.018, 19.295], [1.179, 3.868, 21.17], [8.885, 9.748, 18.621], [4.453, 0.546, 16.105]]}, "run_times": ["melt and quench of 2 cells with the learned potential PET-MAD, 64 runs (172 atoms): 4,335 to 5,712 s each on 4 vCPUs (AMD EPYC).", "r²SCAN relaxation, 128 runs (172 atoms): 114 to 1,247 s each on 16 vCPUs (AMD EPYC, Intel Xeon).", "HSE06 single point, 4 runs (172 atoms): 740 to 2,369 s each on 16 vCPUs (AMD EPYC, Intel Xeon)."]}